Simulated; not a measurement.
{"formula": "Fe2TiSi", "space_group": "Fm-3m", "property": "point defect", "of": {"defect": "B on Si's site"}, "method": {"name": "r²SCAN supercell at one k-point, searched from several starting structures in PBEsol, corrected for its size, and set against HSE06's band edges", "program": "VASP 6.6.1, with our DFT code for the band edges and the permittivity, and pydefect 0.10.1 for the correction", "known_error": "Twenty-four acceptors' levels were 0.26 eV from measured ones on average, and mostly too deep; formation energies were 0.5 eV off for Schottky and Frenkel pairs, nearly all in halides, and a like calculation of neutral oxygen vacancies was 0.8 eV off."}, "notes": ["Charges from +1 to −1 were calculated, in a supercell of 64 atoms whose images lie 9.8 Å apart. There, at one mean-value k-point, away from Γ, VASP relaxed seven defect structures with PBEsol, and then, with r²SCAN, the best at each charge that the defect held. A relaxation stops, often at its first step in the second functional, once it is predicted to gain under 4 meV more in the first or 8 meV in the second, and that gain is counted. One that runs out of steps may have up to 50 meV left. The size correction (after Kumagai and Oba) uses a static permittivity of 49.", "This method can miss carriers that trap themselves on low-spin Co in its oxides, so it may miss one on Fe here, and a shallow level may in truth be deep.", "Only the nearest neighbours are listed, so longer bonds may be left out. HSE06 may make the gap of a non-magnetic compound of Fe far too wide, as it does pyrite's by over 1 eV, so levels may lie nearer one edge or both than is given. The edges' error also passes into the formation energies of charged states, and of those with a shallow or localised carrier.", "The remaining notes are on the crystal's structure and ground state.", "In an intermetallic compound, boride, carbide or silicide of a transition metal, the gap in r²SCAN can be too wide as well as too narrow."], "values": {"host_band_gap_eV": 1.93, "stable_charges": [0, -1], "transition_levels": [{"charges": "0/-1", "above_valence_band_eV": 0.0, "below_conduction_band_eV": 1.93, "kind": "shallow acceptor"}], "formation_energy_with_fermi_level_at_valence_band_top_eV": {"0": 3.07, "-1": 3.07}, "formation_energy_with_fermi_level_in_mid_gap_eV": 2.11, "growth_for_these_energies": {"favours_the_defect": "most", "chemical_potentials_from_elements_at_0_K_eV": {"B": -1.27, "Si": -1.29}, "in_equilibrium_with": ["elemental Fe", "solid Ti₂Fe₃Si (structure by analogy)", "solid TiB₂ from the Materials Project"]}}, "structure": {"cell": {"a": 5.644}, "sites": [["Fe", "8c", 0.25, 0.25, 0.25], ["Ti", "4a", 0, 0, 0], ["Si", "4b", 0.5, 0.5, 0.5]], "relaxed_in": "r²SCAN", "starting_structure": "a calculated one from the Materials Cloud three-dimensional crystals database, as copied in the data set Massive Atomic Diversity"}, "ground_state": {"method": "r²SCAN", "program": "our DFT code", "energy_above_hull_meV_per_atom": 0, "magnetic_order": "none"}, "notes_on_the_results": {"notes": ["Aligned by the mean electrostatic potential, HSE06's valence-band top lies 0.52 eV below r²SCAN's, and its conduction-band bottom 0.65 eV above r²SCAN's, whose gap is 0.77 eV with the supercell's settings. Unless it is said below, a deep level stays put while those edges move, so its depth changes by that edge's shift.", "The level (0/−1) is shallow: no deeper state of its hole was found by a search that began in PBEsol, and a hydrogen-like model with a calculated band mass of 0.6 free-electron masses binds it by under 0.01 eV.", "At a charge of −1, it has 8 Fe at 2.39 to 2.44 Å and 6 Ti at 2.77 to 2.80 Å, where Si had 8 Fe at 2.44 Å and 6 Ti at 2.82 Å."]}, "run_times": {"this_property": ["Our DFT code, r²SCAN single point (4 atoms, 6×6×6 k-mesh): 4 s on 4 vCPUs (AMD EPYC).", "Our DFT code, HSE06 single point with band energies (4 atoms, 7×7×7 k-mesh, bands at 1 k-point): 14 s on 16 vCPUs (AMD EPYC).", "Our DFT code, r²SCAN single point with band energies (4 atoms, 432 k-points, bands at 4 k-points): 4 s on 4 vCPUs (AMD EPYC).", "Our DFT code, r²SCAN DFPT Γ-point phonons, permittivity and Born charges with their ground state (4 atoms, 8×8×8 k-mesh, further k-points of its own for the field's response): 17 s on 4 vCPUs (AMD EPYC).", "pydefect, finite-size charge corrections, 6 runs: 2 s each on 4 vCPUs (AMD EPYC), summing to 12 s.", "Its runs, timed or not, include those on the perfect crystal, and any on an element, but not those behind its hull of competing phases."]}}